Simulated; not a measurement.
{"formula": "KBrF4", "space_group": "I4/mcm", "property": "elastic stiffness", "method": {"name": "r²SCAN, from the stresses under strains of about 1% with the atoms relaxed, at 0 K", "program": "dft", "known_error": "In our tests of r²SCAN on semiconductors and insulators without moments, the bulk modulus was typically 6% from the measured one (167 crystals), and the shear modulus 4%, mostly too high (57)."}, "notes": ["The constants are the independent ones, in Voigt's notation, with x along a and y in the plane of a and b.", "The first three moduli are a polycrystal's, as Hill's means of Reuss's and Voigt's bounds, and they give the sound speeds and the Debye temperature. The hydrostatic bulk modulus is a single crystal's, in the limit of zero pressure. The minimum conductivity is Cahill's estimate of what vibrations alone would carry in the same solid fully disordered, at high temperature, and isn't the crystal's.", "An elastically stable crystal can still have unstable vibrations.", "The remaining notes are on the crystal's structure and ground state.", "The gap of a halide in r²SCAN is typically 25 to 35% too narrow, by our tests."], "caution": "The crystal's structure or ground state is in some doubt; see the notes after the results.", "values": {"bulk_modulus_GPa": 24.5, "shear_modulus_GPa": 8.7, "young_modulus_GPa": 23.4, "poisson_ratio": 0.34, "elastically_stable": true, "elastic_constants_GPa": {"C11": 30.1, "C12": 21.4, "C13": 20.1, "C33": 37.9, "C44": 11.0, "C66": 12.8}, "density_g_per_cm3": 3.08, "hydrostatic_bulk_modulus_GPa": 24.3, "bulk_modulus_bounds_GPa": [24.3, 24.6], "shear_modulus_bounds_GPa": [8.1, 9.4], "universal_anisotropy_index": 0.81, "bulk_over_shear_modulus": 2.8, "young_moduli_along_x_y_z_GPa": [13.5, 13.5, 22.2], "linear_compressibilities_along_x_y_z_per_TPa": [15.6, 15.6, 9.88], "longitudinal_sound_speed_km_per_s": 3.43, "transverse_sound_speed_km_per_s": 1.69, "mean_sound_speed_km_per_s": 1.89, "debye_temperature_K": 217, "minimum_lattice_thermal_conductivity_W_per_m_K": 0.56}, "structure": {"cell": {"a": 6.17, "c": 11.058}, "sites": [["K", "4a", 0, 0, 0.25], ["Br", "4d", 0, 0.5, 0], ["F", "16l", 0.1551, 0.6551, 0.1226]], "relaxed_in": "r²SCAN", "starting_structure": "a measured one from the Crystallography Open Database"}, "ground_state": {"method": "r²SCAN", "program": "dft", "energy_above_hull_meV_per_atom": 0, "magnetic_order": "none"}, "notes_on_the_results": {"notes": ["The remaining notes are on the crystal's structure and ground state.", "Learned potentials relaxed some other structures of this formula and put them higher, and DFT didn't calculate them, so one may still be lower."]}, "run_times": {"this_property": ["r²SCAN relaxation in a fixed cell for the elastic constants, 4 runs (12 atoms, 5×5×5 k-mesh): from 7 s (4 steps) to 10 s (5 steps) on 16 vCPUs (AMD EPYC), summing to 34 s.", "r²SCAN relaxation in a fixed cell for the elastic constants (12 atoms, 5×5×5 k-mesh, 1 step): 9 s on 4 vCPUs (AMD EPYC).", "Together these used 9.7 vCPU-minutes."]}}